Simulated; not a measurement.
{"step": "H in the O vacancy + H on a nearby anion → the vacancy + H₂, in a cell of charge +2", "site": "a vacancy of O", "place": "2.6 Å into the amorphous InGa₃Zn₂O₈ from interface 1, amorphous InGa₃Zn₂O₈ under amorphous Al₂O₃", "stack": "amorphous Al₂O₃ on amorphous InGa₃Zn₂O₈", "series": ["the reactions of one O vacancy (at O74, a vacancy of O) in a stack of amorphous Al₂O₃ on amorphous InGa₃Zn₂O₈, by the reagent", "the step H in the O vacancy + H on a nearby anion → the vacancy + H₂, in a cell of charge +2, at the O vacancy of amorphous InGa₃Zn₂O₈ in a stack of amorphous Al₂O₃ on amorphous InGa₃Zn₂O₈, by its depth at interface 1, amorphous InGa₃Zn₂O₈ under amorphous Al₂O₃", "H in the O vacancy + H on a nearby anion → the vacancy + H₂, in a cell of charge +2, at the vacancy that O74 leaves in a stack of amorphous Al₂O₃ on amorphous InGa₃Zn₂O₈, and in stacks made from the same glass, by the channel's share of In among In and Ga"], "model": "The clean cell has 270 atoms and is 11.0 × 11.0 Å in the plane. It repeats 14 Å of amorphous InGa₃Zn₂O₈ and 11 Å of amorphous Al₂O₃, with no vacuum. The periodic stack has 14 Å of amorphous InGa₃Zn₂O₈ and 11 Å of amorphous Al₂O₃, with two abrupt interfaces and no hydrogen. Both glasses were melted and quenched together, with walls to keep their cations from mixing, on the learned potential NEP89, and then annealed on the learned potential PET-MAD, while a restraint kept the layers from polarising along the normal. This one was chosen from 8 that r²SCAN relaxed, by their energies, gaps, built-in fields and odd coordinations. It was quenched as InGaZnO₄, and Ga then replaced half of the In, evenly in depth and on the sites with fewer neighbours. r²SCAN aged it by keeping whichever of 1022 local disturbances lowered it, and relaxed its atoms and its period at a fixed area. The glass rearranged on that replacement, with atoms moving by up to 2.2 Å, so a site may have other neighbours than in the InGaZnO₄ stack. It is one model of many possible local structures.", "method": "Plane-wave PAW DFT in our DFT code, with waves that fade out about a cutoff of 510 eV and end at 561, the one k-point (¼, ¼, ¼) and 0.01 eV of Gaussian smearing. A model of springs sketched routes for this step, with its possible partners and the sides from which they meet. A learned potential followed those, and proposed 4 routes. The meta-GGA r²SCAN took a single point at each one's top, and relaxed the ends of each, with all atoms free in a fixed lattice. It ran a climbing-image nudged elastic band of five inner images on 3 of them, and the one with about the lowest top is given, with a preference for the named bonds and for low ends. The screened hybrid HSE06 then relaxed that route's ends and band again. The values in the double range-separated hybrid HISS are single points on HSE06's structures. A charge's periodic images are removed by this study's own solution of Komsa and Pasquarello's model for layered dielectrics. In each structure that model's Gaussian charge was moved across the layers by its fitted dipole over that charge, and by 4 Å at most. The dipole was fitted again there, and that correction is the one used unless it gave a lower energy. A band edge is the bulk's in the same functional, lined up by the potential in its layer. Every functional's start, top and end were solved with a search for lower electronic states. This is one step at one site of one model, and another mechanism can be lower. The energies have no vibrations, tunnelling or temperature.", "known_errors": "Against 10 measured activation energies of H₂'s reaction with dangling bonds and of the H's loss, with zero-point terms, HSE06 was 0.35 eV off on average (16% of their size). That missed our marks, but beat predicting no change between like cases. The others' mean misses were: HISS 0.36 eV (17%), r²SCAN 0.39 eV (18%). At the Si and Ge of a channel, its barriers counted from H₂ in the gas were on average 0.33 eV too low (21%), and its energies to free an H atom 0.48 eV too high (18%). Some of the measured barriers count from H₂ dissolved in the oxide, which could move that first error by 0.1 eV (6%) either way. Those are all in Si, SiGe, SiC or SiO₂, and no other material's, passivant's or step's energy was checked. In 162 cases drawn at random, a wider search from another seed found a top over 0.1 eV lower in r²SCAN for 11, by up to 1.05 eV (65% of its barrier). In 124 cases, VASP's r²SCAN barrier on the same structures differed by 0.01 eV on average (0.9%).", "notes": ["In HSE06 and r²SCAN an atom over 5 Å away moves by over 0.4 Å between the ends, so the energies may include a change in the stack itself.", "The two paths differ in whether Ga39–O72 changes, so some of the functionals' spread may come from that."], "conventions": "The reaction energy is the end's less the start's. Each is this route's own local minimum, with the reactants or the products side by side, and their lowest form can lie well under it. Atoms keep their numbers in the clean stack, but for added ones and the site's own H, which follow those, and z runs across the layers. Each near atom is given in one periodic image, so a bond may cross the cell's edge. An IAO charge is an atom's charge in our DFT code's intrinsic atomic orbitals. This thin cell's gap is wider than the bulk's, so it can hold a carrier on atoms that it would leave in a thick layer.", "bonds_in_HSE06": {"broken": ["Ga10–O81", "Ga12–H271", "Ga32–O135", "Ga35–O256", "Zn52–O126", "Zn53–H271", "Zn60–O129", "O104–H272"], "formed": ["Ga3–O103", "Ga12–O81", "Ga29–O261", "Ga34–O135", "In38–O104", "Ga39–O72", "Zn42–O195", "Zn52–O265", "Zn60–O95", "Zn60–O126", "H271–H272"]}, "reverse_barrier_eV": {"HSE06": 0.2, "HISS": 0.26, "r²SCAN": 0.21}, "agreement_of_the_functionals": {"spread_of_the_barrier": "0.40 eV, or 43% of HSE06's barrier", "all_give_the_reaction_energy_one_sign": true}, "paths": {"HSE06": {"distance_along_it_angstrom": [0.0, 0.17, 2.02, 2.7, 3.92, 5.01, 5.93], "uncorrected_energy_eV": [0.0, 0.0, 0.08, 0.09, 0.44, 1.01, 0.82], "lengths_angstrom": {"Ga3–O103": [2.63, 2.63, 2.43, 2.21, 2.15, 2.21, 2.22], "Ga10–O81": [1.85, 1.85, 1.87, 1.91, 2.38, 2.8, 2.82], "Ga12–O81": [3.0, 2.99, 2.82, 2.72, 2.07, 1.92, 1.91], "Ga12–H271": [1.63, 1.63, 1.62, 1.63, 1.82, 2.58, 2.64], "Ga29–O261": [2.58, 2.61, 2.59, 2.33, 2.17, 2.15, 2.16], "Ga32–O135": [2.19, 2.2, 2.56, 2.63, 2.69, 2.69, 2.68], "Ga34–O135": [2.56, 2.54, 2.17, 2.12, 2.06, 2.06, 2.08], "Ga35–O256": [2.22, 2.23, 2.6, 2.65, 2.73, 2.73, 2.71], "In38–O104": [2.59, 2.58, 2.48, 2.47, 2.4, 2.29, 2.19], "Ga39–O72": [2.52, 2.51, 2.4, 2.32, 2.26, 2.22, 2.21], "Zn42–O195": [2.54, 2.53, 2.31, 2.25, 2.21, 2.21, 2.2], "Zn44–H271": [2.46, 2.47, 2.11, 1.93, 1.71, 1.78, 2.07], "Zn52–O126": [1.91, 1.91, 2.03, 2.09, 2.58, 2.65, 2.65], "Zn52–O265": [3.46, 3.44, 3.06, 2.92, 2.26, 2.2, 2.19], "Zn53–H271": [1.82, 1.83, 2.29, 2.55, 2.82, 3.11, 3.56], "Zn60–O95": [3.28, 3.2, 2.17, 2.16, 2.16, 2.17, 2.14], "Zn60–O126": [3.82, 3.77, 2.37, 2.23, 2.05, 2.04, 2.03], "Zn60–O129": [2.0, 1.99, 2.13, 2.15, 2.39, 2.44, 2.51], "O104–H272": [0.96, 0.96, 0.97, 0.97, 0.97, 1.37, 2.12], "H271–H272": [2.6, 2.62, 2.38, 2.24, 1.82, 0.9, 0.76]}}, "r²SCAN": {"distance_along_it_angstrom": [0.0, 0.98, 2.05, 3.02, 4.01, 4.94, 5.89], "uncorrected_energy_eV": [0.0, 0.08, 0.05, 0.06, 0.33, 0.8, 0.61], "lengths_angstrom": {"Ga3–O103": [2.64, 2.61, 2.51, 2.2, 2.16, 2.21, 2.22], "Ga10–O81": [1.86, 1.85, 1.87, 1.94, 2.37, 2.68, 2.73], "Ga12–O81": [2.98, 2.89, 2.78, 2.56, 2.05, 1.93, 1.92], "Ga12–H271": [1.63, 1.62, 1.61, 1.65, 1.87, 2.57, 2.64], "Ga29–O261": [2.57, 2.65, 2.59, 2.26, 2.17, 2.15, 2.16], "Ga32–O135": [2.22, 2.35, 2.54, 2.66, 2.69, 2.69, 2.68], "Ga34–O135": [2.46, 2.32, 2.16, 2.1, 2.07, 2.08, 2.09], "Ga35–O256": [2.17, 2.25, 2.5, 2.59, 2.65, 2.64, 2.62], "In38–O104": [2.57, 2.51, 2.46, 2.46, 2.39, 2.3, 2.2], "Zn42–O195": [2.53, 2.45, 2.34, 2.25, 2.23, 2.23, 2.22], "Zn44–H271": [2.46, 2.37, 2.12, 1.84, 1.68, 1.76, 2.07], "Zn52–O126": [1.9, 1.93, 2.03, 2.14, 2.49, 2.53, 2.55], "Zn52–O265": [3.47, 3.3, 3.06, 2.79, 2.3, 2.26, 2.23], "Zn53–H271": [1.79, 1.91, 2.24, 2.64, 2.85, 3.12, 3.57], "Zn60–O95": [3.29, 2.52, 2.16, 2.15, 2.15, 2.14, 2.12], "Zn60–O126": [3.82, 3.19, 2.34, 2.14, 2.04, 2.04, 2.03], "Zn60–O129": [2.0, 1.98, 2.14, 2.2, 2.37, 2.4, 2.48], "O104–H272": [0.97, 0.97, 0.97, 0.97, 0.98, 1.36, 2.14], "H271–H272": [2.61, 2.57, 2.39, 2.15, 1.73, 0.91, 0.76]}}}, "hydrogen's_vibrations_in_r²SCAN": {"moving_atoms_with_all_others_held": ["H271", "H272"], "harmonic_modes_per_cm": {"start": [566, 645, 840, 939, 1641, 3605], "top": ["269i", 473, 892, 1195, 1355, 2115], "end": [319, 451, 563, 653, 706, 4077]}, "zero_point_energy_to_add_eV": {"barrier": {"H": -0.137, "D": -0.097}, "reverse_barrier": {"H": -0.046, "D": -0.032}, "reaction_energy": {"H": -0.091, "D": -0.064}}}, "rates": {"about": "Estimates as (kT/h) exp(−barrier/kT), with any zero-point term above, and with no entropy or tunnelling. They are for atoms that already lie as at that end, so the supply of a reactant isn't in them. A barrier under 0.15 eV has none, nor has a path with no top between its ends, or an end that is held or that lies over a dip. The isotope ratio is from the harmonic partition functions of the modes above. An error of 0.1 eV is a factor of 18 at 125 °C, and of 6 at 400 °C.", "forward at 125 °C": {"spread_in_decades": 5.1, "rate_over_that_with_D_for_every_moving_H": 3.6}, "forward at 400 °C": {"spread_in_decades": 3.0, "rate_over_that_with_D_for_every_moving_H": 2.3}, "reverse at 125 °C": {"log10_per_second": {"HSE06": 11.0, "HISS": 10.2, "r²SCAN": 10.8}, "spread_in_decades": 0.8, "rate_over_that_with_D_for_every_moving_H": 2.2}, "reverse at 400 °C": {"log10_per_second": {"HSE06": 12.0, "HISS": 11.5, "r²SCAN": 11.9}, "spread_in_decades": 0.5, "rate_over_that_with_D_for_every_moving_H": 2.0}}, "electrons_in_HSE06": {"gap of amorphous InGa₃Zn₂O₈, eV": 2.86, "start": {"iao_charges": {"H271": -0.31, "H272": 0.39, "Ga12": 0.96, "Zn53": 1.52, "Zn44": 1.5, "O104": -0.84}}, "top": {"iao_charges": {"H271": -0.28, "H272": 0.19, "Ga12": 1.11, "Zn53": 1.53, "Zn44": 1.5, "O104": -0.9}}, "end": {"iao_charges": {"H271": 0.0, "H272": 0.01, "Ga12": 1.11, "Zn53": 1.53, "Zn44": 1.51, "O104": -0.96}}}, "ends_in_HSE06": {"start": [{"atom": "H271", "bonds_angstrom": {"Ga12": 1.632, "Zn53": 1.822}, "bond_angles_degrees": [136.3]}, {"atom": "H272", "bonds_angstrom": {"O104": 0.963}}, {"atom": "Ga12", "bonds_angstrom": {"H271": 1.632, "O103": 1.848, "O268": 1.866, "O119": 1.875}, "bond_angles_degrees": [95.6, 105.2, 108.5, 109.3, 115.3, 120.7]}, {"atom": "Zn53", "bonds_angstrom": {"H271": 1.822, "O218": 1.989, "O129": 2.028, "O81": 2.044, "O253": 2.069}}, {"atom": "Zn44", "bonds_angstrom": {"O193": 1.857, "O83": 1.864, "O253": 2.131}, "bond_angles_degrees": [81.4, 96.6, 174.8]}, {"atom": "O104", "bonds_angstrom": {"H272": 0.963, "Ga10": 1.987, "Zn43": 2.186}, "bond_angles_degrees": [108.5, 113.8, 124.0]}], "end": [{"atom": "H271", "bonds_angstrom": {"H272": 0.763}}, {"atom": "H272", "bonds_angstrom": {"H271": 0.763}}, {"atom": "Ga12", "bonds_angstrom": {"O103": 1.858, "O119": 1.867, "O268": 1.907, "O81": 1.909}, "bond_angles_degrees": [87.8, 94.7, 101.2, 116.6, 122.9, 132.0]}, {"atom": "Zn53", "bonds_angstrom": {"O218": 1.909, "O129": 1.931, "O81": 1.95, "O253": 2.007}, "bond_angles_degrees": [94.3, 96.2, 101.2, 110.4, 121.0, 134.7]}, {"atom": "Zn44", "bonds_angstrom": {"O193": 1.875, "O83": 1.896, "O253": 2.113}, "bond_angles_degrees": [80.7, 97.3, 173.2]}, {"atom": "O104", "bonds_angstrom": {"Ga10": 1.855, "Zn43": 2.005, "In38": 2.192}, "bond_angles_degrees": [92.2, 117.3, 141.0]}]}, "near_atoms_in_HSE06_angstrom": {"start": {"H272": [0.33, -0.49, -0.29], "H271": [-2.11, 0.07, 0.46], "O104": [0.58, 0.03, -1.06], "Zn44": [-0.98, 1.84, 1.73], "Ga10": [-0.82, 0.09, -2.47], "Zn43": [1.7, 1.78, -0.38], "O193": [0.66, 2.45, 1.1], "O81": [-2.54, -0.29, -1.88], "O268": [-1.14, -2.12, 1.88], "Ga12": [-2.56, -1.44, 0.88], "O129": [-1.52, 1.97, -2.2], "O138": [1.4, -2.69, 1.32], "In38": [1.57, -1.98, -2.37], "O264": [1.9, 0.4, 2.72], "Zn53": [-2.71, 1.35, -0.68], "Ga3": [-0.23, -3.33, 0.71], "O132": [-0.36, -1.61, -3.24], "O266": [0.18, -3.41, -1.11], "O245": [1.45, 2.37, -2.26], "O83": [-2.65, 1.39, 2.43], "O253": [-2.2, 3.02, 0.44], "O103": [-2.57, -2.81, -0.36], "O263": [0.0, -4.02], "O259": [-1.23, -0.34, 4.04], "Ga29": [1.77, 1.17, -3.71], "Ga11": [1.6, 3.25, 2.44], "O110": [2.47, -0.51, -3.68], "Ga1": [-3.74, -0.92, -3.12], "O119": [-4.07, -1.35, 1.99], "Al168": [-2.6, 0.81, 4.11], "Ga8": [-3.64, 1.71], "Ga39": [4.95, 1.29, -1.23], "O218": [-4.38, 2.2, -1.36], "O261": [4.2, 1.59, -2.94], "Zn60": [-3.17, 2.02, -3.32], "O95": [-0.58, 3.75, -4.31], "Al169": [-3.97, -2.61, 3.27], "O72": [5.49, -0.8, -2.52], "Ga30": [-4.29, 4.09, -1.83], "O195": [0.57, -2.44, -5.9], "Zn52": [-3.02, 0.62, -5.91], "O126": [-1.76, 1.7, -6.86], "Ga35": [0.26, -7.58], "Zn42": [-1.81, -2.51, -6.77], "O265": [5.42, -1.65, -5.4], "Ga34": [0.99, -2.4, -7.77], "O256": [-0.69, -1.84, -8.29], "Ga32": [-1.19, -2.34, -10.07], "O135": [0.98, -2.47, -10.33]}, "top, those over 0.1 Å from the start": {"H272": [0.0, 0.0, 0.0], "H271": [-0.6, 0.04, 0.66], "O104": [0.83, -0.03, -1.09], "Zn44": [-0.88, 1.59, 1.5], "Ga10": [-0.51, 0.21, -2.41], "Zn43": [1.77, 1.7, -0.39], "O193": [0.71, 2.51, 1.01], "O81": [-2.8, -0.34], "O268": [-1.3, -2.04, 1.81], "Ga12": [-2.69, -1.47, 0.65], "O129": [-1.36, 1.84, -2.14], "O138": [1.25, -2.7, 1.31], "In38": [1.53, -1.92, -2.18], "Zn53": [-2.81, 1.61, -0.87], "Ga3": [-0.42, -3.29, 0.64], "O132": [-0.49, -1.49, -3.12], "O245": [1.52, 2.44, -2.25], "O83": [-2.6, 1.26, 2.31], "O103": [-2.37, -3.01, -0.36], "O263": [0.17, 0.79, -4.04], "Ga29": [1.98, 1.21, -3.64], "O110": [2.44, -0.6, -3.69], "Ga1": [-3.64, -2.58], "O119": [-4.14, -1.38, 1.84], "Ga8": [-3.57, 2.81, 1.71], "Ga39": [4.9, 1.22, -1.31], "O218": [-4.54, 2.26, -1.32], "O261": [4.01, 1.53, -3.02], "Zn60": [-2.27, 2.19, -4.37], "O95": [-0.66, 3.64, -4.27], "Al169": [-3.96, -2.62, 3.16], "O72": [5.47, -0.62, -2.4], "Ga30": [-4.27, 3.98, -2.04], "O195": [0.42, -2.38, -6.01], "Zn52": [-3.43, -0.12, -5.53], "O126": [-1.94, 1.91, -6.36], "Ga35": [-0.94, 0.55, -7.22], "Zn42": [-1.64, -2.5, -6.78], "O265": [5.8, -1.4, -5.35], "Ga34": [0.96, -2.36, -8.11], "O256": [-0.77, -1.88, -8.44], "Ga32": [-1.44, -2.48, -10.06], "O135": [1.25, -2.53, -10.15]}, "end, those over 0.1 Å from the start": {"H272": [-0.19, 0.11, 0.55], "H271": [-0.51, -0.19, 1.17], "O104": [0.97, -0.02, -1.23], "Zn44": [-0.92, 1.8, 1.59], "Ga10": [-0.47, 0.21, -2.38], "Zn43": [1.77, 1.63, -0.41], "O193": [2.49, 1.0], "O81": [-2.78, -0.34, -0.87], "O268": [-1.3, -2.03, 1.79], "Ga12": [-2.72, -1.51, 0.64], "O129": [-1.32, 1.83, -2.08], "O138": [1.26, -2.71, 1.31], "In38": [1.55, -1.9, -2.2], "Zn53": [-2.8, 1.61, -0.87], "Ga3": [-0.41, -3.29, 0.63], "O132": [-0.49, -1.49, -3.14], "O245": [1.53, 2.48, -2.27], "O83": [-2.6, 1.29, 2.3], "O103": [-2.38, -3.04, -0.36], "O263": [0.14, 0.82, -4.04], "Ga29": [1.96, 1.2, -3.63], "O110": [2.43, -0.6, -3.78], "Ga1": [-3.62, -0.74, -2.58], "O119": [-4.14, -1.38, 1.84], "Ga39": [4.9, 1.22, -1.31], "O218": [-4.54, 2.26, -1.31], "O261": [4.0, 1.52, -3.01], "Zn60": [-2.24, 2.18, -4.39], "O95": [-0.67, 3.63, -4.27], "Al169": [-3.97, -2.63, 3.16], "O72": [5.48, -0.61, -2.41], "Ga30": [-4.27, 3.97, -2.05], "O195": [0.42, -2.38, -6.01], "Zn52": [-3.43, -0.11, -5.53], "O126": [-1.93, 1.91, -6.37], "Ga35": [-0.94, -7.23], "Zn42": [-1.64, -2.5, -6.78], "O265": [5.81, -1.39, -5.34], "Ga34": [0.97, -2.36, -8.1], "O256": [-0.77, -1.87, -8.44], "Ga32": [-1.43, -2.47, -10.06], "O135": [1.25, -2.53, -10.15]}}, "other_routes_in_r²SCAN": ["Its top lies 0.09 eV over the given one's.", "Its top lies 0.41 eV over the given one's."], "run_times": ["r²SCAN relaxation in our DFT code (270 atoms): 85 s on 16 vCPUs (AMD EPYC).", "r²SCAN single point with a search for lower states in our DFT code, 4 runs (270 to 271 atoms): 137 to 255 s each on 16 vCPUs (AMD EPYC, Intel Xeon).", "sketches of the reaction's routes from a model of springs: 5 s on 2 vCPUs (AMD EPYC).", "searches for saddles and their ends with a learned potential, and not DFT (271 atoms): 45 s on one shared H100.", "r²SCAN single point in our DFT code, 4 runs (271 atoms): 66 to 83 s each on 16 vCPUs (AMD EPYC).", "r²SCAN relaxation of a reaction's end in our DFT code, 8 runs (271 atoms): 102 to 416 s each on 16 vCPUs (AMD EPYC).", "r²SCAN elastic band in our DFT code, 3 runs (271 atoms): 1,093 to 1,454 s each on 16 vCPUs (AMD EPYC).", "HSE06 relaxation in our DFT code (270 atoms): 25 s on one H200.", "HSE06 single point with a search for lower states in our DFT code (270 atoms): 588 s on 32 vCPUs (AMD EPYC).", "HSE06 relaxation of a reaction's end in our DFT code, 2 runs (271 atoms): 17 to 24 s each on one H200.", "HSE06 elastic band in our DFT code (271 atoms): 114 s on one H200.", "HSE06 single point with a search for lower states in our DFT code, 3 runs (271 atoms): 35 to 40 s each on one H200.", "HISS single point with a search for lower states in our DFT code, 3 runs (271 atoms): 59 to 61 s each on one H200.", "HISS single point with a search for lower states in our DFT code (270 atoms): 559 s on 32 vCPUs (AMD EPYC).", "r²SCAN displacements of hydrogen in our DFT code, 3 runs (271 atoms): 406 to 581 s each on 16 vCPUs (AMD EPYC, Intel Xeon)."]}